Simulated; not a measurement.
{"formula": "CdPdH2F8", "space_group": "C2/m", "property": "orbital make-up of the electronic states", "method": {"name": "r²SCAN+rVV10, with Löwdin's projections of the states", "program": "our DFT code", "known_error": "In our tests on 61 crystals, our DFT code and VASP agreed within 0.05 eV on a centre and 1 point on a share nine times in ten, but another choice of orbitals often changes a share by 10 to 60% of itself, and typically moves a centre by 0.1 eV, or by 0.3 for an early metal's d and 0.7 for a metal's p."}, "notes": ["Our DFT code projects the states on free atoms' orbitals, made orthogonal by Löwdin's method, and our own script averages over energy, so counts and shares are approximate.", "A shell's centre is the mean energy of the middle 80% of its filled states, over all its element's atoms, and its marks are the means around their 10% and 90% points. Its count includes its share of the bonds, so a formally empty shell has one too.", "What a shell has below the lowest energy that is counted, as in the 2s bands of N, O and F, is left out, so its count can be short.", "In our tests against measurement (in arXiv:1505.05245 and arXiv:2007.11150), r²SCAN put the d states of Zn and Cd 1.6 to 3.2 eV too high.", "Energies are from the valence-band top, and states are counted down to −12 eV, or −17 for Cd 4d. A shell may have gaps between its marks, so its centre is a mean and needn't be a level. Weight in a distant band can pull a mark far out, and the centre too.", "The shares of the highest filled and the lowest empty state are means over any states that are degenerate with them. Those within 0.3 eV can differ, since a flatter band nearby can outweigh that state.", "The rest of the states lies in shells that aren't named, such as most elements' outer s, or in no orbital, as between the atoms. Most metals' empty p shells aren't projected on, so their neighbours' counts and shares take in part of that weight.", "The remaining notes are on the crystal's structure and ground state.", "In our tests on compounds of Rh, Ir, Pd, Pt or Au with oxygen or a halogen, the gap in r²SCAN+rVV10 was typically 30 to 50% narrower than HSE06's, which may itself be too wide."], "structure": {"cell": {"a": 8.07, "b": 5.546, "c": 6.524, "beta": 93.85}, "sites": [["Cd", "2a", 0, 0, 0], ["Pd", "2c", 0, 0, 0.5], ["H", "4i", 0.2752, 0, 0.7724], ["F", "4i", 0.236, 0, 0.554], ["F", "4i", 0.2755, 0, 0.9245], ["F", "8j", 0.0119, 0.2297, 0.2817]], "relaxed_in": "r²SCAN+rVV10", "starting_structure": "a calculated one from the Alexandria database"}, "values": {"filled_shells": {"Cd 4d": {"electrons_per_atom": 10.0, "centre_eV": -5.79, "lower_mark_eV": -6.6, "upper_mark_eV": -3.5}, "Pd 4d": {"electrons_per_atom": 7.5, "centre_eV": -3.39, "lower_mark_eV": -6.0, "upper_mark_eV": -0.3}, "H 1s": {"electrons_per_atom": 0.3, "centre_eV": -6.55, "lower_mark_eV": -7.0, "upper_mark_eV": -4.3}, "F 2p": {"electrons_per_atom": 5.6, "centre_eV": -2.96, "lower_mark_eV": -5.9, "upper_mark_eV": -1.2}}, "shares_within_0.3_eV_of_the_valence_band_top_percent": {"F 2p": 59, "Pd 4d": 39, "the rest": 2}, "shares_within_0.3_eV_of_the_conduction_band_bottom_percent": {"Pd 4d": 51, "F 2p": 45, "the rest": 5}, "shares_of_the_highest_filled_state_percent": {"F 2p": 63, "Pd 4d": 36, "the rest": 1}, "shares_of_the_lowest_empty_state_percent": {"Pd 4d": 52, "F 2p": 42, "the rest": 5}}, "ground_state": {"method": "r²SCAN+rVV10", "program": "our DFT code", "energy_above_hull_meV_per_atom": 48, "magnetic_order": "none"}, "run_times": {"this_property": ["Our DFT code, r²SCAN+rVV10 single point with density of states (12 atoms, 144 k-points, 1,296-point k-mesh for the density of states): 18 s on 16 vCPUs (Intel Xeon)."]}}